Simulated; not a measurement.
{"formula": "BaAgBi", "space_group": "P6_3/mmc", "property": "orbital make-up of the electronic states", "method": {"name": "r²SCAN+rVV10, with Löwdin's projections of the states", "program": "our DFT code", "known_error": "In our tests on 61 crystals, our DFT code and VASP agreed within 0.05 eV on a centre and 1 point on a share nine times in ten, but another choice of orbitals often changes a share by 10 to 60% of itself, and typically moves a centre by 0.1 eV, or by 0.3 for an early metal's d and 0.7 for a metal's p."}, "notes": ["Our DFT code projects the states on free atoms' orbitals, made orthogonal by Löwdin's method, and our own script averages over energy, so counts and shares are approximate.", "A shell's centre is the mean energy of the middle 80% of its filled states, over all its element's atoms, and its marks are the means around their 10% and 90% points. Its count includes its share of the bonds, so a formally empty shell has one too.", "Energies are from the Fermi level, and states are counted down to −12 eV, or −17 for Ba 5p, Bi 6s and Bi 6p. A shell may have gaps between its marks, so its centre is a mean and needn't be a level. Weight in a distant band can pull a mark far out, and the centre too.", "Densities of states are of both spins, and are converged to about 5%, except beside narrow peaks and in dips. Those at the Fermi level are averaged over about 0.1 eV, so beside a steep edge they take in its tail.", "The rest of the states lies in shells that aren't named, such as most elements' outer s, or in no orbital, as between the atoms. Most metals' empty p shells aren't projected on, so their neighbours' counts and shares take in part of that weight.", "The empty d shell of Ba is projected on for the shares, and not for the counts.", "The d shell of Ba is wide enough to take in part of the neighbours' states, so its weight at the Fermi level can be too high.", "These states are calculated without spin–orbit coupling, which would split Ba 5p and Bi 6p."], "caution": "The crystal's structure or ground state is in some doubt; see the notes after the results.", "values": {"filled_shells": {"Ba 5p": {"electrons_per_atom": 6.0, "centre_eV": -14.25, "lower_mark_eV": -14.4, "upper_mark_eV": -14.0}, "Ag 4d": {"electrons_per_atom": 9.9, "centre_eV": -5.17, "lower_mark_eV": -5.5, "upper_mark_eV": -4.6}, "Bi 6s": {"electrons_per_atom": 1.8, "centre_eV": -10.99, "lower_mark_eV": -11.4, "upper_mark_eV": -8.8}, "Bi 6p": {"electrons_per_atom": 4.6, "centre_eV": -2.25, "lower_mark_eV": -4.9, "upper_mark_eV": -1.2}}, "states_at_the_fermi_level_per_eV_per_atom": 0.004, "mean_states_per_eV_per_atom_in_ranges_from_the_fermi_level": {"−1.5 to 0 eV": 0.42, "−0.3 to 0 eV": 0.011, "0 to 0.3 eV": 0.015, "0 to 1.5 eV": 0.47}, "shares_at_the_fermi_level_percent": {"Bi 6p": 65, "Ag 4d": 9, "Ba 5d": 8, "Bi 6s": 4, "the rest": 14}, "states_at_the_fermi_level_per_eV_per_atom_of_its_element": {"Ba 5d": 0.001, "Ag 4d": 0.001, "Bi 6s": 0.0, "Bi 6p": 0.008}}, "structure": {"cell": {"a": 4.956, "c": 9.223}, "sites": [["Ba", "2a", 0, 0, 0], ["Ag", "2c", "1/3", "2/3", 0.25], ["Bi", "2d", "1/3", "2/3", 0.75]], "relaxed_in": "r²SCAN+rVV10", "starting_structure": "a measured one from the Crystallography Open Database"}, "ground_state": {"method": "r²SCAN+rVV10", "program": "our DFT code", "energy_above_hull_meV_per_atom": 0, "magnetic_order": "none"}, "notes_on_the_results": {"notes": ["Within 1.5 eV of the Fermi level the density of states, per eV and atom and averaged over about 0.1 eV, is highest (1.87) at −1.35 eV. It stays above half of that from −1.58 to −1.23 eV. Within 1.5 eV of the Fermi level it is lowest (0.002) at +0.05 eV.", "The remaining notes are on the crystal's structure and ground state.", "The ground state's bands, in r²SCAN+rVV10, touch or overlap only slightly, and that functional can close a real gap."]}, "run_times": {"this_property": ["Our DFT code, r²SCAN+rVV10 single point with density of states, 2 runs (6 atoms, 256 k-points, 1,575-point k-mesh for the density of states): 16 s each on 4 vCPUs (AMD EPYC).", "Of these, the runs added for the analysis of the shells used 64 vCPU-seconds.", "Of these, the runs added for the analysis of the Fermi level used 64 vCPU-seconds."]}}